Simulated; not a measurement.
{"formula": "YZnGe", "space_group": "P6_3/mmc", "property": "surface energy and work function", "of": {"face": "(0 0 0 1)", "termination": "half a plane of Y, with Ge at 1.82 Å beneath it as cut"}, "method": {"name": "r²SCAN on a slab", "program": "dft", "known_error": "In our r²SCAN tests, work functions were 0.2 eV too low on average and up to 0.7 (37 faces of 16 crystals), and five elements' mean surface energies within 21% of measurement; compounds' are untested."}, "notes": ["The surface stress is rough: in our test on one face of a metal, it went from 0.8 to 1.9 N/m with the mesh and the thickness.", "The cut leaves half of one plane on each side, and a face that ends in a whole plane can have very different values.", "The cut breaks 19.7 Y–Ge (3.03 Å) and 19.7 Y–Zn (3.36 Å) bonds per nm², for the two new faces together.", "The slab is bare and stoichiometric. A learned potential (PET-OMat) chose its cut and starting positions, from which r²SCAN relaxed it. A reconstruction may have been missed, and no other thickness was tried."], "caution": "The crystal's structure or ground state is in some doubt; see the notes after the results.", "values": {"surface_energy_J_per_m2": 1.63, "work_function_eV": 2.27, "tensile_surface_stress_averaged_over_directions_N_per_m": -0.7, "outer_atoms_move_out_from_slab_middle_A": {"Y": -0.36}}, "structure": {"cell": {"a": 4.189, "c": 15.889}, "sites": [["Y", "2a", 0, 0, 0], ["Y", "2b", 0, 0, 0.25], ["Zn", "4f", "1/3", "2/3", 0.1464], ["Ge", "4f", "1/3", "2/3", 0.6146]], "relaxed_in": "r²SCAN", "starting_structure": "a calculated one from the Materials Project", "slab": {"atoms": 24, "thickness_A": 15.9, "surface_cell": {"a": 4.19, "b": 7.26, "gamma": 90.0}}}, "ground_state": {"method": "r²SCAN", "program": "dft", "energy_above_hull_meV_per_atom": 0, "magnetic_order": "none"}, "notes_on_the_results": {"notes": ["Another cut of this face gives 1.52 J/m², as the mean of its two sides.", "The remaining notes are on the crystal's structure and ground state.", "Learned potentials relaxed some other structures of this formula and put them higher, and DFT didn't calculate them, so one may still be lower."]}, "run_times": {"this_property": ["The learned potential PET-OMat, first guess at the structure, which DFT may not use (12 atoms): 8 s on 4 vCPUs (AMD EPYC).", "The learned potential PET-OMat, screening and relaxations of candidate slabs, 3 runs (at most 112 atoms): from 41 s (1 face) to 3.8 min (14 faces) on 16 vCPUs, summing to 5.9 min.", "r²SCAN relaxation in a fixed cell (48 atoms, 18 k-points, cell with vacuum, 6 steps): 88 s on 16 vCPUs (AMD EPYC).", "r²SCAN single point, 3 runs: from 14 s (12 atoms, 845 k-points) to 6.6 min (48 atoms, 39 k-points, cell with vacuum) on 4 vCPUs (Intel Xeon), summing to 9.5 min.", "r²SCAN relaxation in a fixed cell, 4 runs (cell with vacuum): from 36 s (12 atoms, 81 k-points, 4 steps) to 2.0 min (36 atoms, 27 k-points, 8 steps) on 16 vCPUs (Intel Xeon), summing to 5.3 min.", "r²SCAN single point (12 atoms, 169 k-points, cell with vacuum): 43 s on 4 vCPUs (Intel Xeon).", "r²SCAN single point, 5 runs: from 23 s (24 atoms, 520 k-points) to 1.8 min (36 atoms, 52 k-points, cell with vacuum) on 16 vCPUs, summing to 5.0 min.", "Together these used 5.4 vCPU-hours.", "These runs were for 5 cuts of its faces together."]}}